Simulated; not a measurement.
{"formula": "MnSnF6", "space_group": "Fm-3m", "property": "magnetic ground state among collinear orders", "method": {"name": "r²SCAN+U (U = 1.7 eV on Mn)", "program": "dft", "known_error": "On oxides and halides with a U in our tests, it told rightly whether a magnet has a net moment or is an antiferromagnet in 158 of 184, missed measured ordered moments by 0.3 μB on average, and gave an order to 10 of 11 that really have none. Its competing phases and elements may have used any of our builds. Put on one zero, their energies agreed within 0.13 meV per atom in nine of ten, but about one magnetic run in fifty ended in another state."}, "notes": ["The moments are spins alone, and a site's is that within a sphere whose radius is about 0.4 of its atom's shortest bond.", "The values with spin–orbit coupling rest on a further run, with no atom moved and the spins started along c. All the others leave it out.", "In our tests on five chlorides and bromides, the gap in r²SCAN with a U was up to 1.5 eV too narrow. We have tested no fluoride, whose gap may be several eV too narrow."], "caution": "Some of these results are doubtful; see the notes after them.", "structure": {"cell": {"a": 8.143}, "sites": [["Mn", "4a", 0, 0, 0], ["Sn", "4b", 0.5, 0.5, 0.5], ["F", "24e", 0.258, 0, 0]], "relaxed_in": "r²SCAN+U (U = 1.7 eV on Mn)", "starting_structure": "a calculated one from the Alexandria database"}, "values": {"magnetic_order": "antiferromagnetic", "kind_of_order_is_decided_in_this_method": true, "net_moment_μB_per_formula_unit": 0.0, "site_moments_μB": {"Mn": [4.27, -4.27]}, "with_spin_orbit": {"sizes_of_spin_moments_μB": {"Mn": 4.27}}, "without_it_on_the_same_k_points": {"sizes_of_spin_moments_μB": {"Mn": 4.27}}, "list_of_orders": [{"order": "the ground state's order (spins opposed in 2/3 of the Mn–Mn pairs at 5.76 Å)", "energy_meV_per_magnetic_atom": -7.4}, {"order": "spins opposed in half of the Mn–Mn pairs at 5.76 Å", "energy_meV_per_magnetic_atom": -5.6}, {"order": "parallel spins", "energy_meV_per_magnetic_atom": 0}]}, "ground_state": {"method": "r²SCAN+U", "program": "dft", "energy_above_hull_meV_per_atom": 11}, "notes_on_the_results": {"notes": ["By their coarse meshes of k-points, the list's energies can be several meV off.", "The crystal lies 11 meV per atom above another structure of this formula, one from the Materials Project in space group R-3.", "Spins are opposed in 2/3 of the Mn–Mn pairs at 5.76 Å and in none at 8.14 Å. The spins form alternating (100) layers, 4.1 Å apart.", "This is the lowest state found from three collinear starts. The list's distances and energies, per Mn, are from rougher runs with fewer k-points, on the structure relaxed from parallel spins. With the full k-points, and relaxed only where that promised a gain, this state lies 7.4 meV per Mn below parallel spins. Relaxing this order promised next to no gain, so its structure is the one to which the parallel start relaxed."]}}